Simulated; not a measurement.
{"fragment": "NH2NH", "formula": "H3N2", "covered_by": "acac*, 3 in the cell, or 1.9 a nm²", "abbreviations": {"acac": "acetylacetonate, C5H7O2"}, "face": "Ru(0001)", "about": "Part of a network of reactions for the thermal atomic layer deposition of Ru on itself. The slab was cut from the crystal at rev-vdW-DF2's lattice (a = 2.711, c = 4.276 Å), and is 6.4 Å thick, with its lowest 50% of atoms held. In rev-vdW-DF2's tests of this slab with Cl, CO and an adatom, a finer k-mesh than the energies' moved an energy of adsorption by up to 0.01 eV (0.5%), a wider cell (where the site was the same) by 0.01 eV (0.6%), and more held layers by 0.07 eV (3.3%), where the percentages are of those energies' mean size.", "method": "Plane-wave PAW DFT in our DFT code. rev-vdW-DF2 made the structures and vibrations, from starts that learned potentials proposed, and r²SCAN+rVV10, optB88-vdW and RPBE are single points on those structures. optB88-vdW is close kin to rev-vdW-DF2, so their agreement shows little. RPBE has no dispersion, so it binds large fragments too weakly, to the slab and to each other. A star marks what is adsorbed. Energies are electronic, with no zero-point energy unless they say so. PET-MAD ran with D3 dispersion. The slab is Ru100, with its lowest 50 atoms held, in a cell of 1.59 nm² by 25 Å, with a dipole correction. Its k-mesh is 2×2 shifted for structures and 3×3 shifted for energies, which are extrapolated from a Gaussian smearing of 0.2 eV. Each energy had a search for lower electronic states. rev-vdW-DF2's also tested for a magnet, and the other methods have spin only where it found one. In a bond or a structure the slab's atoms are marked (s) and the layer's (l), and z is from the slab's highest atom under the layer alone. Atoms count as bonded within 1.22 times the sum of their covalent radii plus 0.1 Å, and hollows of different stacking aren't told apart. Wavenumbers are with the slab held still, so by the reduced mass the stretch of a bond to one of its atoms is too low, by up to about half where that atom is much the lighter. The layer is held still too, so the stretch of a heavy atom's bond to one of its light atoms can be several times too low. The layer's copies are spectators, and whatever the equation names is added to them. Every structure has that same count, which stay whole on the slab but are arranged anew, and its energy is taken against the layer alone, as its own search arranged it, which needn't be the lowest way. What is added can squeeze the spectators into the rest of a small cell, which can cost more than on a wide face at this coverage. Only a metal atom that is added, bare or in a complex, may bond to spectators, and not if one of its ligands is their like. Any other bond to one counts as another species, and so as another step. Whether such a layer would form, or last at a process's temperature, isn't tested here.", "the_layer_alone_in_rev-vdW-DF2": {"copies_by_their_bonds": {"C to 1 Ru (×2); C to 2 Ru; O to 2 Ru (×2)": 3}}, "known_errors": ["Against 9 binding energies of H, O and small molecules on Ru, Rh and Ir, derived from measurements, the mean absolute error was 0.33 eV (29% of the mean size) in rev-vdW-DF2, 0.49 (43%) in r²SCAN+rVV10, 0.33 (29%) in optB88-vdW and 0.29 (25%) in RPBE. In rev-vdW-DF2, all of them were too strong. RPBE's error is mostly that of NH₃ and two alkanes, which it binds too weakly or not at all. In rev-vdW-DF2, 7 differences between them of over 0.2 eV (0.61 on average) were 25% off, and 100% had the right sign. So rev-vdW-DF2 missed our pass mark (0.2 eV and 25%, with differences under 50% off and 85% right in sign). Trends between faces are barely tested. No measured case had a halogen, a precursor or a large ligand, or was on Mo or a compound.", "That check is of clean faces. Among spectators only two values were checked, water's binding among O on Ru and CO's barrier to burning among O on Rh (with 0.44 of a layer, against the measured 0.5), and the mean absolute error was 0.18 eV (20% of the mean size) in rev-vdW-DF2, 0.33 (37%) in r²SCAN+rVV10, 0.18 (21%) in optB88-vdW and 0.27 (30%) in RPBE. These are too few for a pass.", "A lower arrangement may exist. A fragment that is no step's reactant has seldom had such a start.", "Of 161 random states and tops on covered faces, a search twice as long from another seed found one lower by over 0.1 eV for 29 (18%), by 1.12 eV at most, and only a higher one for 25. It found one for 1 of the 2 that had none.", "In 14 random cases with no spin in the narrower cells, VASP's r²SCAN+rVV10 gave the saddles' heights over their two ends within 0.008 eV of this program's on average (1.0% of their mean size), and 0.04 eV at worst."], "search": "The learned potential PET-MAD relaxed 73 starts, and then 32 changes to the lowest. Another learned potential relaxed the lowest again. DFT relaxed 4 of the proposed structures.", "reaction": "2 NH3(g) → NH2NH* + 1.5 H2(g)", "its_energy_eV": {"covered": {"rev-vdW-DF2": 0.22, "r²SCAN+rVV10": 0.29, "optB88-vdW": 0.2, "RPBE": 1.54, "range": "1.34 eV, 238% of their mean size (0.09 eV without RPBE)", "signs": "agree"}, "clean": {"rev-vdW-DF2": 0.04, "r²SCAN+rVV10": 0.05, "optB88-vdW": 0.08, "RPBE": 1.09}}, "rise_from_the_clean_face_eV": {"rev-vdW-DF2": 0.18, "r²SCAN+rVV10": 0.24, "optB88-vdW": 0.13, "RPBE": 0.45, "range": "0.32 eV, 128% of their mean size (0.11 eV without RPBE)", "signs": "agree"}, "in_rev-vdW-DF2": {"bonded": "N to 2 Ru; N to 1 Ru", "bonded_on_the_clean_face": "N to 2 Ru; N to 1 Ru", "bonds_to_the_slab_Å": {"N1–Ru(s)": [2.1, 2.15], "N3–Ru(s)": [2.16]}, "own_bonds_Å": {"N1–H2": 1.03, "N1–N3": 1.45, "N3–H4": 1.04, "N3–H5": 1.03}, "bader_charge_e": -0.25, "bader_charges_e": {"N1": -0.7, "H2": 0.36, "N3": -0.7, "H4": 0.43, "H5": 0.36}, "work_function_eV": {"the_layer_alone": 4.08, "with_it": 3.87}, "wavenumbers_cm-1": "227 235 352 401 485 662 710 901 1033 1211 1283 1565 3153 3296 3333", "to_the_nearest_spectators_Å": ["H4–O(l) 1.97", "H2–H(l) 2.32", "H5–H(l) 3.67"], "structure_Å": "N1 0.00 0.00 1.56; H2 -0.49 0.35 2.39; N3 1.25 -0.65 1.91; H4 1.93 0.01 2.31; H5 1.09 -1.47 2.51; Ru(s) -0.89 -1.07 -0.07; Ru(s) 0.39 1.24 -0.09; Ru(s) 1.79 -1.13 -0.13; O(l) 3.43 1.23 1.95; H(l) -2.01 -1.37 2.73; H(l) 0.76 -5.08 3.04"}, "notes": ["Some of the clean face's values are from a cell of another width."], "run_times": ["a search for a fragment's layers with the learned potential PET-MAD (226 atoms): 8,138 s on 16 vCPUs (AMD EPYC).", "anneals by molecular dynamics, and relaxations with a learned potential, and not DFT (142 atoms): 126 s on one shared H100.", "relaxations with a learned potential, and not DFT, 2 runs (142 to 147 atoms): 2 s each on one shared H100.", "rev-vdW-DF2 relaxation of a slab in our DFT code, 8 runs (142 to 147 atoms): 191 to 414 s each on 16 vCPUs (AMD EPYC, Intel Xeon).", "rev-vdW-DF2 single point on a slab in our DFT code, with a search for lower electronic states, 4 runs (142 to 147 atoms): 81 to 1,319 s each on 16 vCPUs (AMD EPYC, Intel Xeon).", "a search for a fragment's poses with the learned potential PET-MAD (105 atoms): 155 s on 16 vCPUs (AMD EPYC).", "a search for a fragment's poses among spectators with the learned potential PET-MAD (147 atoms): 1,044 s on 16 vCPUs (Intel Xeon).", "r²SCAN+rVV10 single point on a slab in our DFT code, with a search for lower electronic states, 2 runs (142 to 147 atoms): 417 to 510 s each on 16 vCPUs (AMD EPYC).", "optB88-vdW single point on a slab in our DFT code, with a search for lower electronic states, 2 runs (142 to 147 atoms): 172 to 577 s each on 16 vCPUs (AMD EPYC, Intel Xeon).", "RPBE single point on a slab in our DFT code, with a search for lower electronic states, 2 runs (142 to 147 atoms): 133 to 135 s each on 16 vCPUs (AMD EPYC).", "rev-vdW-DF2 force constants of an adsorbate by finite differences in our DFT code (147 atoms): 1,281 s on 16 vCPUs (AMD EPYC)."]}